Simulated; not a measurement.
{"formula": "C14H10BrNO2", "space_group": "P-1", "property": "band gap", "method": {"name": "HSE06, without phonons or spin–orbit coupling, but for the values that name the coupling", "program": "dft", "known_error": "In our tests on crystals of molecules or rare-gas atoms, HSE06's gap was 2 to 4.6 eV narrower than our G₀W₀'s and 3.8 narrower than one measured band gap, though 0.3 above one edge of absorption."}, "notes": ["Coordinates of k are in the reciprocal axes of the conventional cell."], "values": {"band_gap_eV": 4.54, "gap_type": "indirect", "valence_top_at": "zone-boundary point k = (0.5, 0, −0.5)", "conduction_bottom_at": "zone-boundary point k = (0, 0.5, 0)", "least_direct_gap_eV": 4.76, "least_direct_gap_at": "zone-boundary point k = (0, 0.5, 0)", "band_gap_with_spin_orbit_eV": 4.54}, "structure": {"cell": {"a": 5.262, "b": 9.932, "c": 11.572, "alpha": 108.88, "beta": 101.97, "gamma": 92.28}, "sites": [["C", "2i", 0.0026, 0.1764, 0.158], ["C", "2i", 0.0523, 0.327, 0.7095], ["C", "2i", 0.0754, 0.4752, 0.7382], ["C", "2i", 0.0602, 0.4442, 0.1777], ["C", "2i", 0.1055, 0.74, 0.2379], ["C", "2i", 0.2156, 0.5159, 0.1261], ["C", "2i", 0.2199, 0.1434, 0.2487], ["C", "2i", 0.2457, 0.6618, 0.1538], ["C", "2i", 0.2536, 0.2845, 0.0469], ["C", "2i", 0.2636, 0.216, 0.3778], ["C", "2i", 0.3612, 0.909, 0.5849], ["C", "2i", 0.3874, 0.044, 0.2042], ["C", "2i", 0.4047, 0.9825, 0.7129], ["C", "2i", 0.4728, 0.1906, 0.4604], ["H", "2i", 0.0561, 0.9143, 0.9292], ["H", "2i", 0.1222, 0.8555, 0.2634], ["H", "2i", 0.1691, 0.8001, 0.8041], ["H", "2i", 0.1587, 0.264, 0.6442], ["H", "2i", 0.1343, 0.2934, 0.4136], ["H", "2i", 0.1989, 0.9288, 0.5199], ["H", "2i", 0.278, 0.0603, 0.7505], ["H", "2i", 0.3714, 0.7122, 0.1126], ["H", "2i", 0.3592, 0.9879, 0.1044], ["H", "2i", 0.491, 0.7509, 0.4397], ["O", "2i", 0.3276, 0.176, 0.9863], ["O", "2i", 0.3319, 0.4178, 0.0462], ["N", "2i", 0.0853, 0.2997, 0.1253], ["Br", "2i", 0.2907, 0.5578, 0.6602]], "relaxed_in": "r²SCAN+rVV10", "starting_structure": "a measured one from the Crystallography Open Database"}, "ground_state": {"method": "r²SCAN+rVV10", "program": "dft", "energy_above_hull_meV_per_atom": 257, "band_gap_eV": 3.78, "magnetic_order": "none"}, "notes_on_the_results": {"notes": ["Spin–orbit coupling doesn't change the gap in r²SCAN on this structure, and so is taken not to change HSE06's."]}, "run_times": {"this_property": ["HSE06 single point with band energies (56 atoms, 12 k-points, bands at 5 k-points): 52 s on 16 vCPUs (Intel Xeon).", "r²SCAN single point, 2 runs (56 atoms): 9 s (16 k-points) and 32 s (72 k-points) on 16 vCPUs (Intel Xeon).", "r²SCAN single point with band energies, 3 runs (56 atoms, 16 k-points): from 10 s (bands at 29 k-points) to 22 s (bands at 81 k-points) on 16 vCPUs, summing to 45 s.", "r²SCAN+SOC single point with band energies (56 atoms, 16 k-points, with a search for the band edges over many further k-points): 33 s on 16 vCPUs (Intel Xeon).", "Together these used 46 vCPU-minutes.", "Of these, the runs added for a study of the band edges with spin–orbit coupling (methods run: r²SCAN, r²SCAN+SOC) used 32 vCPU-minutes.", "A calculation may also rest on runs that weren't added for it."]}}